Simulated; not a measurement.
{"material": "amorphous Ti₀.₈Al₀.₂O₁.₉ on InGaAs₂", "family": "amorphous insulators on silicon, germanium and other cubic channels", "design": {"channel": "InGaAs2", "host": "Ti", "guest": "Al", "share": 0.2, "nitrogen": 0}, "what": "one cell of amorphous Ti₀.₈Al₀.₂O₁.₉", "formula": "Al8Ti32O76", "method": "Quenched from the melt with the learned potential PET-MAD, which also gave the vibrations, and relaxed with its cell in r²SCAN (our DFT code). The gap with vibrations is from one snapshot, so its difference from the gap at rest is noisy. A gap is at Γ. It passes over one filled level for every 20 anions, and up to as many empty ones that are spread over fewer than ten atoms. The number of empty levels that are passed over is 1 in r²SCAN, 1 in HSE06, and in dielectric-dependent PBE0 1 at rest and 2 in the snapshot. So those four gaps may not all end on the same level. With 1 empty level passed over in each, and the same filled ones, the gaps would be 3.49, 4.73, 5.33 and 4.98 eV. Our DFT code is version 0.2.0, and VASP is version 6.6.1, in our patched build r10. PET-MAD gives forces in two ways, as the gradient of its energy and by a quicker direct prediction, which needn't agree with it. This cell was quenched with the gradient, and the glasses in the method's own check against measurements with the direct forces. The optical permittivity is from r²SCAN in VASP.", "check_against_measurements": {"summary": "This method failed its check, against internal photoemission from one group on 12 channels and photoemission from seven groups on silicon. Between channels, a change in the insulator's conduction edge over the channel's valence edge was 0.68 eV off (root mean square), where 0.5 was allowed and predicting no change gives 0.70. A change of insulator was 0.69 eV off for electrons, against 0.64, and 0.87 for holes, against 0.92. Without silica, both were about twice as far off as predicting no change. Against internal photoemission, the conduction edges of insulators other than silica lay 0.5 eV too low on silicon, on average, and 0.5 eV too high on germanium. Barriers for holes were 0.7 eV too high on average, and Al₂O₃'s and HfO₂'s on silicon 0.9 to 2.3 eV too high. Nine of the alloy channels weren't compared, SiGe among them. The channel's gap, which the barrier for electrons subtracts, is unchecked, as are the density, the permittivity and the bonds.", "properties": {}}, "caveats": ["By our own rule, a cell is partly crystallised if its cations' strongest Bragg peak is over half a perfect crystal's. Glassy ones have 0.15 to 0.4 of it, and some lie between.", "The hybrid's gaps of these glasses can miss those of real films by about 2 eV either way. Silica's is 9.9 eV against a measured 8.9 (Afanas'ev and Stesmans, 2000)."], "quench_ps": 14.4, "partly_crystallised": false, "density_g_cm3": 3.251, "optical_permittivity_zz": 4.279, "gap_ev": {"r2scan": 3.494, "hse06": 4.726, "dielectric_dependent_pbe0": 5.334, "dielectric_dependent_pbe0_with_vibrations": 5.065}, "cations": {"Al": {"anions_around": 4.5, "median_bond_angstrom": 1.777}, "Ti": {"anions_around": 5.156, "median_bond_angstrom": 1.915}}, "largest_force_left_ev_angstrom": 0.048, "structure_from_learned_potential": {"lattice_angstrom": [[11.544, 0.0, 0.0], [0.0, 11.544, 0.0], [0.0, 0.0, 11.544]], "sites_fractional": [["Al", 0.0987, 0.4272, 0.9202], ["O", 0.0365, 0.2463, 0.2553], ["O", 0.9635, 0.3794, 0.8266], ["O", 0.9768, 0.681, 0.6663], ["O", 0.5532, 0.3269, 0.7121], ["O", 0.548, 0.0948, 0.6478], ["Ti", 0.96, 0.3677, 0.195], ["Al", 0.8921, 0.6435, 0.2995], ["O", 0.9946, 0.1554, 0.7257], ["Ti", 0.0235, 0.8727, 0.3625], ["O", 0.8392, 0.0, 0.5748], ["O", 0.1468, 0.4659, 0.4345], ["Ti", 0.3591, 0.4237, 0.0583], ["Ti", 0.8892, 0.8846, 0.0731], ["O", 0.6443, 0.853, 0.4463], ["O", 0.3403, 0.058, 0.5488], ["O", 0.8264, 0.5089, 0.9221], ["Ti", 0.1119, 0.1236, 0.3293], ["O", 0.9148, 0.269, 0.5292], ["O", 0.7456, 0.7039, 0.5865], ["Ti", 0.3482, 0.6284, 0.2465], ["Al", 0.7, 0.039, 0.6478], ["O", 0.2499, 0.9623, 0.0959], ["O", 0.8321, 0.3532, 0.3335], ["Al", 0.4839, 0.3733, 0.3189], ["Ti", 0.0895, 0.8065, 0.6707], ["O", 0.4026, 0.324, 0.2018], ["O", 0.9666, 0.03, 0.3663], ["O", 0.2261, 0.8479, 0.5869], ["O", 0.7181, 0.1727, 0.5561], ["O", 0.2487, 0.1371, 0.2633], ["O", 0.4982, 0.7231, 0.7125], ["O", 0.9792, 0.5169, 0.2457], ["O", 0.3308, 0.594, 0.601], ["Ti", 0.0085, 0.0556, 0.8453], ["Ti", 0.6622, 0.7509, 0.7208], ["O", 0.4539, 0.076, 0.1488], ["O", 0.7508, 0.6278, 0.2483], ["O", 0.7016, 0.2774, 0.9197], ["Ti", 0.1274, 0.5684, 0.3177], ["Ti", 0.9871, 0.3055, 0.6764], ["O", 0.901, 0.4586, 0.6441], ["Ti", 0.5448, 0.2866, 0.8594], ["O", 0.6471, 0.5908, 0.0462], ["O", 0.2762, 0.1572, 0.7224], ["O", 0.0262, 0.8828, 0.1664], ["Ti", 0.8539, 0.3516, 0.9572], ["Al", 0.1646, 0.8362, 0.1148], ["O", 0.468, 0.8654, 0.0351], ["O", 0.0641, 0.5658, 0.8529], ["Al", 0.7196, 0.3225, 0.234], ["Ti", 0.4725, 0.8024, 0.8911], ["Ti", 0.8568, 0.1096, 0.4753], ["Ti", 0.3008, 0.9323, 0.4683], ["O", 0.436, 0.5412, 0.1337], ["Ti", 0.8412, 0.4147, 0.4885], ["O", 0.4174, 0.8141, 0.5101], ["O", 0.3328, 0.3417, 0.534], ["Ti", 0.2089, 0.6537, 0.9025], ["Ti", 0.8847, 0.7134, 0.5326], ["Ti", 0.7693, 0.1151, 0.9215], ["O", 0.7454, 0.0596, 0.3703], ["Ti", 0.4145, 0.0601, 0.7157], ["O", 0.224, 0.529, 0.2019], ["O", 0.2348, 0.4979, 0.9749], ["O", 0.6121, 0.428, 0.2508], ["O", 0.1305, 0.3322, 0.6352], ["O", 0.6477, 0.0472, 0.9999], ["O", 0.7842, 0.9521, 0.1688], ["O", 0.7948, 0.6655, 0.797], ["O", 0.0127, 0.3873, 0.0431], ["O", 0.815, 0.3499, 0.1176], ["O", 0.4096, 0.4946, 0.371], ["O", 0.1425, 0.0846, 0.9144], ["O", 0.0395, 0.7104, 0.3092], ["O", 0.3891, 0.9231, 0.3272], ["Ti", 0.3529, 0.7382, 0.648], ["O", 0.29, 0.7654, 0.1803], ["O", 0.258, 0.6472, 0.382], ["Ti", 0.3832, 0.9215, 0.1548], ["Ti", 0.2381, 0.2276, 0.5806], ["O", 0.1376, 0.752, 0.9931], ["O", 0.8571, 0.7983, 0.3659], ["O", 0.2092, 0.7226, 0.7513], ["O", 0.5908, 0.9132, 0.2483], ["O", 0.1661, 0.9414, 0.3704], ["O", 0.012, 0.8324, 0.519], ["O", 0.1793, 0.3163, 0.8548], ["O", 0.5076, 0.6921, 0.2819], ["O", 0.9081, 0.1956, 0.9421], ["O", 0.842, 0.746, 0.0319], ["O", 0.6965, 0.4028, 0.5291], ["O", 0.6684, 0.8973, 0.6985], ["O", 0.3647, 0.6922, 0.9114], ["Ti", 0.2557, 0.1939, 0.889], ["Ti", 0.6142, 0.5851, 0.1913], ["O", 0.0438, 0.9186, 0.7636], ["O", 0.4398, 0.1628, 0.8554], ["O", 0.7545, 0.0986, 0.7762], ["O", 0.4656, 0.3909, 0.9478], ["Ti", 0.2973, 0.4925, 0.4839], ["O", 0.6593, 0.1902, 0.1976], ["Ti", 0.7381, 0.9127, 0.3298], ["Ti", 0.5126, 0.8242, 0.3737], ["Ti", 0.5999, 0.2735, 0.5619], ["Al", 0.7469, 0.6551, 0.9482], ["O", 0.5303, 0.2751, 0.4241], ["O", 0.4081, 0.9189, 0.7847], ["O", 0.1386, 0.167, 0.4736], ["O", 0.8884, 0.5778, 0.4447], ["Al", 0.3483, 0.1875, 0.1642], ["O", 0.2961, 0.2515, 0.036], ["O", 0.8903, 0.9814, 0.9443], ["Ti", 0.9168, 0.5522, 0.779], ["Ti", 0.6195, 0.051, 0.1508], ["O", 0.6267, 0.7542, 0.8891]]}, "structure_after_r2scan": {"lattice_angstrom": [[11.603, 0.2, -0.067], [0.2, 11.131, 0.005], [-0.067, 0.005, 11.723]], "sites_fractional": [["Al", 0.0938, 0.4304, 0.9223], ["O", 0.0351, 0.2387, 0.2493], ["O", 0.9646, 0.3813, 0.8269], ["O", 0.9736, 0.6824, 0.6635], ["O", 0.5517, 0.3423, 0.7128], ["O", 0.5508, 0.1074, 0.6486], ["Ti", 0.9567, 0.3635, 0.1904], ["Al", 0.8907, 0.6434, 0.3029], ["O", 0.9964, 0.155, 0.7233], ["Ti", 0.0271, 0.8709, 0.3642], ["O", 0.8315, 0.9848, 0.5651], ["O", 0.1547, 0.4505, 0.4252], ["Ti", 0.357, 0.4266, 0.0618], ["Ti", 0.8906, 0.8841, 0.0786], ["O", 0.6454, 0.8712, 0.4497], ["O", 0.3458, 0.059, 0.5532], ["O", 0.8182, 0.5088, 0.9156], ["Ti", 0.1178, 0.1213, 0.3336], ["O", 0.9174, 0.2699, 0.5289], ["O", 0.7425, 0.7008, 0.5894], ["Ti", 0.3491, 0.6268, 0.2515], ["Al", 0.7006, 0.0372, 0.6452], ["O", 0.2513, 0.9727, 0.1001], ["O", 0.8305, 0.3495, 0.3315], ["Al", 0.4899, 0.3665, 0.3157], ["Ti", 0.09, 0.8035, 0.6677], ["O", 0.4065, 0.3219, 0.1997], ["O", 0.9681, 0.0324, 0.3726], ["O", 0.2277, 0.8497, 0.5871], ["O", 0.724, 0.1782, 0.5666], ["O", 0.253, 0.1446, 0.2718], ["O", 0.4959, 0.7145, 0.7146], ["O", 0.9787, 0.5131, 0.2475], ["O", 0.3316, 0.5877, 0.597], ["Ti", 0.0071, 0.057, 0.8463], ["Ti", 0.6581, 0.7469, 0.7217], ["O", 0.4526, 0.0727, 0.146], ["O", 0.7494, 0.6284, 0.2535], ["O", 0.7002, 0.2746, 0.9143], ["Ti", 0.1301, 0.5599, 0.3132], ["Ti", 0.9881, 0.3101, 0.6749], ["O", 0.8929, 0.4614, 0.6452], ["Ti", 0.5431, 0.2959, 0.8567], ["O", 0.6493, 0.5944, 0.0507], ["O", 0.2756, 0.1535, 0.7257], ["O", 0.0279, 0.8876, 0.1695], ["Ti", 0.8527, 0.3496, 0.9551], ["Al", 0.1646, 0.8459, 0.1135], ["O", 0.4689, 0.8579, 0.0414], ["O", 0.0579, 0.5747, 0.8559], ["Al", 0.7226, 0.3134, 0.2309], ["Ti", 0.4691, 0.8002, 0.8954], ["Ti", 0.8572, 0.1098, 0.4787], ["Ti", 0.3038, 0.9319, 0.4713], ["O", 0.4367, 0.545, 0.1359], ["Ti", 0.8355, 0.4159, 0.4846], ["O", 0.4205, 0.81, 0.5099], ["O", 0.3402, 0.3336, 0.5378], ["Ti", 0.2069, 0.6578, 0.9027], ["Ti", 0.879, 0.7206, 0.5335], ["Ti", 0.7678, 0.1061, 0.9166], ["O", 0.7484, 0.0803, 0.368], ["Ti", 0.4194, 0.0639, 0.7166], ["O", 0.2299, 0.5215, 0.2008], ["O", 0.2281, 0.5018, 0.9783], ["O", 0.6137, 0.4238, 0.2497], ["O", 0.1309, 0.3381, 0.6357], ["O", 0.6468, 0.0351, 0.9875], ["O", 0.7825, 0.9564, 0.1704], ["O", 0.7985, 0.6802, 0.8018], ["O", 0.0076, 0.3872, 0.0404], ["O", 0.8137, 0.3429, 0.1143], ["O", 0.412, 0.4903, 0.3704], ["O", 0.1427, 0.083, 0.9119], ["O", 0.0366, 0.7071, 0.309], ["O", 0.3917, 0.9274, 0.3301], ["Ti", 0.353, 0.7338, 0.6478], ["O", 0.2859, 0.7674, 0.1829], ["O", 0.2526, 0.6455, 0.3807], ["Ti", 0.3829, 0.9172, 0.1583], ["Ti", 0.2387, 0.2259, 0.5835], ["O", 0.1393, 0.7676, 0.9886], ["O", 0.8561, 0.8027, 0.3676], ["O", 0.2108, 0.7172, 0.7484], ["O", 0.595, 0.9132, 0.2498], ["O", 0.1694, 0.9398, 0.3694], ["O", 0.0176, 0.8285, 0.5161], ["O", 0.1811, 0.3208, 0.8536], ["O", 0.5051, 0.6938, 0.2852], ["O", 0.9082, 0.1901, 0.934], ["O", 0.8424, 0.7422, 0.038], ["O", 0.6923, 0.4087, 0.5249], ["O", 0.654, 0.8974, 0.6959], ["O", 0.3629, 0.6889, 0.9121], ["Ti", 0.2568, 0.1925, 0.8901], ["Ti", 0.6155, 0.5867, 0.1927], ["O", 0.0399, 0.9152, 0.7611], ["O", 0.4419, 0.1691, 0.8529], ["O", 0.7665, 0.0823, 0.7736], ["O", 0.4611, 0.3977, 0.9493], ["Ti", 0.3002, 0.4859, 0.4798], ["O", 0.6566, 0.1849, 0.1831], ["Ti", 0.7384, 0.9253, 0.3329], ["Ti", 0.5174, 0.8288, 0.3772], ["Ti", 0.597, 0.277, 0.5651], ["Al", 0.7459, 0.6579, 0.9506], ["O", 0.5366, 0.2688, 0.4243], ["O", 0.4088, 0.9213, 0.7902], ["O", 0.1404, 0.1654, 0.4767], ["O", 0.8883, 0.5798, 0.4467], ["Al", 0.3443, 0.1862, 0.1647], ["O", 0.2928, 0.2528, 0.0371], ["O", 0.8951, 0.9753, 0.9489], ["Ti", 0.9145, 0.5575, 0.7778], ["Ti", 0.6171, 0.0427, 0.1372], ["O", 0.6225, 0.751, 0.8891]]}, "run_times": ["r²SCAN and HSE06 on the channel's crystal in our DFT code (8 atoms): 279 s on 16 vCPUs (AMD EPYC).", "melt and quench of the insulator on the channel with PET-MAD, 10 runs (245 atoms): 866 to 1,718 s each on 16 vCPUs (AMD EPYC, Intel Xeon).", "r²SCAN relaxation of the stack in our DFT code, 10 runs (245 atoms): 226 to 738 s each on 16 vCPUs (AMD EPYC, Intel Xeon).", "melt, quench and vibrations of the glass with PET-MAD, on its energy's gradient, 6 runs (116 atoms): 3,878 to 4,154 s each on 4 vCPUs (AMD EPYC).", "r²SCAN relaxation of the glass in our DFT code, 6 runs (116 atoms): 166 to 371 s each on 16 vCPUs (AMD EPYC).", "levels of the glass in our DFT code, once with HSE06 and twice with dielectric-dependent PBE0, 6 runs (116 atoms): 384 to 989 s each on 16 vCPUs (AMD EPYC, Intel Xeon)."]}